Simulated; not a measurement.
{"formula": "TlIn2I3", "space_group": "P2_1/m", "property": "orbital make-up of the electronic states", "method": {"name": "r²SCAN+rVV10, with Löwdin's projections of the states", "program": "our DFT code", "known_error": "In our tests on 61 crystals, our DFT code and VASP agreed within 0.05 eV on a centre and 1 point on a share nine times in ten, but another choice of orbitals often changes a share by 10 to 60% of itself, and typically moves a centre by 0.1 eV, or by 0.3 for an early metal's d and 0.7 for a metal's p."}, "notes": ["Our DFT code projects the states on free atoms' orbitals, made orthogonal by Löwdin's method, and our own script averages over energy, so counts and shares are approximate.", "A shell's centre is the mean energy of the middle 80% of its filled states, over all its element's atoms, and its marks are the means around their 10% and 90% points. Its count includes its share of the bonds, so a formally empty shell has one too.", "Energies are from the valence-band top, and states are counted down to −17 eV. A shell may have gaps between its marks, so its centre is a mean and needn't be a level. Weight in a distant band can pull a mark far out, and the centre too.", "The shares of the highest filled and the lowest empty state are means over any states that are degenerate with them. Those within 0.3 eV can differ, since a flatter band nearby can outweigh that state.", "The rest of the states lies in shells that aren't named, such as most elements' outer s, or in no orbital, as between the atoms.", "These states are calculated without spin–orbit coupling, which would split I 5p, In 5p and Tl 6p.", "The remaining notes are on the crystal's structure and ground state.", "Without spin–orbit coupling, the gap in r²SCAN+rVV10 of a halide of Tl or Pb is typically about 10% too narrow.", "With spin–orbit coupling a gap in r²SCAN+rVV10 is usually too narrow, so it needn't be nearer the real one than the gap without."], "values": {"filled_shells": {"Tl 6s": {"electrons_per_atom": 1.9, "centre_eV": -4.59, "lower_mark_eV": -5.9, "upper_mark_eV": -1.2}, "Tl 6p": {"electrons_per_atom": 1.1, "centre_eV": null, "lower_mark_eV": null, "upper_mark_eV": -1.2}, "In 5s": {"electrons_per_atom": 1.8, "centre_eV": -2.94, "lower_mark_eV": -5.3, "upper_mark_eV": -0.3}, "In 5p": {"electrons_per_atom": 1.1, "centre_eV": null, "lower_mark_eV": null, "upper_mark_eV": -1.1}, "I 5p": {"electrons_per_atom": 5.2, "centre_eV": -2.1, "lower_mark_eV": -4.2, "upper_mark_eV": -0.8}}, "shares_within_0.3_eV_of_the_valence_band_top_percent": {"I 5p": 50, "In 5s": 41, "In 5p": 4, "Tl 6p": 2, "Tl 6s": 2, "the rest": 2}, "shares_within_0.3_eV_of_the_conduction_band_bottom_percent": {"In 5p": 48, "Tl 6p": 25, "In 5s": 6, "I 5p": 6, "Tl 6s": 1, "the rest": 15}, "shares_of_the_highest_filled_state_percent": {"I 5p": 55, "In 5s": 34, "In 5p": 4, "Tl 6s": 4, "Tl 6p": 1, "the rest": 1}, "shares_of_the_lowest_empty_state_percent": {"In 5p": 49, "Tl 6p": 26, "In 5s": 6, "I 5p": 1, "Tl 6s": 1, "the rest": 16}}, "structure": {"cell": {"a": 6.818, "b": 4.804, "c": 13.616, "beta": 96.95}, "sites": [["Tl", "2e", 0.0837, 0.25, 0.2012], ["In", "2e", 0.29, 0.25, 0.8678], ["In", "2e", 0.3332, 0.25, 0.5341], ["I", "2e", 0.5718, 0.25, 0.2848], ["I", "2e", 0.7365, 0.25, 0.9539], ["I", "2e", 0.9092, 0.25, 0.6153]], "relaxed_in": "r²SCAN+rVV10", "starting_structure": "a calculated one from the Alexandria database"}, "ground_state": {"method": "r²SCAN+rVV10", "program": "our DFT code", "energy_above_hull_meV_per_atom": 3, "magnetic_order": "none"}, "notes_on_the_results": {"notes": ["Part of Tl 6p lies far down, among the s bands, which pull its lower mark down to −12.4 eV, and can pull its centre too, which comes out at −3.82 eV, so neither is given as a value.", "Part of In 5p lies far down, among the s bands, which pull its lower mark down to −12.3 eV, and can pull its centre too, which comes out at −3.88 eV, so neither is given as a value."]}, "run_times": {"this_property": ["Our DFT code, r²SCAN+rVV10 single point with density of states (12 atoms, 60 k-points, 384-point k-mesh for the density of states): 38 s on 16 vCPUs (Intel Xeon)."]}}